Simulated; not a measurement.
{"formula": "B4C", "space_group": "Cm", "property": "a dopant's or impurity's charge states, levels and formation energy", "of": {"defect": "P on C's site", "site": ["C", "2a", 0.1965, 0, 0.9944]}, "series": ["Guests on C's site in B4C (Cm)", "P on C's site in different crystals"], "results": {"r²SCAN": {"method": {"name": "r²SCAN supercell at one k-point, searched from several starting structures in PBEsol, corrected for its size, and set against HSE06's band edges, with the energies of the states that are stable or nearly so from a larger supercell of 315 atoms", "program": "VASP 6.6.1 for the supercells and the alignment of the band edges, and our DFT code for the host's permittivities, gap in HSE06 and competing phases, with our own scripts for the search, the relaxations and the size correction", "known_error": "As it's run here, 16 levels of single donors were 0.12 eV from measured ones on average, or 39% of their mean depth. It gave no value for 4 more, which may be the harder ones. The tests of the method as it's run here weren't blind: the calculation, and our rules for which values count, were refined after results on those cases had been seen, though nothing was fitted to them. With earlier builds and no larger supercell, a blind test missed our pass mark on 20 donors, whose depths were 0.15 eV from measured ones on average (75% of the mean depth). Formation energies were checked only for 8 interstitial 3d metals in Si, and were 0.43 eV (16%) from measured ones on average, and mostly too low.", "formation_energies": "They are VASP's, all shifted by under 0.01 eV, which is our DFT code's difference from it on single points at a charge of +1, each with its own elements. That is because VASP's PAW files here are lighter."}, "values": {"host_band_gap_in_HSE06_eV": 3.8, "stable_charges": [1, -1], "transition_levels": [{"charges": "+1/-1", "above_valence_band_eV": 3.07, "below_conduction_band_eV": 0.73}], "formation_energy_with_fermi_level_at_valence_band_top_eV": {"+1": 0.67, "0": 3.9, "-1": 6.8, "-2": 10.92, "-3": 14.75}, "formation_energy_with_fermi_level_in_mid_gap_eV": 2.57, "growth_for_these_energies": {"favours_the_defect": "most", "chemical_potentials_from_elements_at_0_K_eV": {"P": -1.33, "C": 0.0}, "in_equilibrium_with": ["elemental C", "solid B₆P from the Materials Project"]}, "capture_of_a_carrier": {"charge_before": -1, "captures": "hole", "zero_phonon_line_eV": 2.9, "relaxation_energy_eV": 0.76, "mean_phonon_energy_meV": 68, "huang_rhys_factor": 11.2, "classical_barrier_to_nonradiative_capture_eV": 1.51, "emission_peak_if_radiative_eV": 2.14, "emission_width_at_300_K_eV": 0.57}}, "bader_charges": {"method": "Bader's partition of r²SCAN's density in our DFT code, on VASP's structures and spins, in units of e. They are usually much smaller than formal charges.", "by_the_cell's_charge": {"+1": {"guest": -1.37, "atom_that_it_replaces": -2.07, "nearest_neighbours": [{"element": "B", "count": 6, "mean_charge": 0.39, "in_the_perfect_crystal": 0.59}]}, "−1": {"guest": -0.83, "atom_that_it_replaces": -2.07, "nearest_neighbours": [{"element": "B", "count": 6, "mean_charge": 0.47, "in_the_perfect_crystal": 0.81}]}}}, "second_code": {"method": "Our DFT code repeated the stable states in r²SCAN as single points on VASP's structures and spins, with its own PAW files and its own energies of the elements. It then searched each for a lower electronic state, with the spin free and the atoms held. The structures, the band edges, any change in a larger supercell and any hydrogen-like estimate are taken from the first calculation, so those aren't checked.", "levels_above_valence_band": {"(+1/−1)": {"VASP_eV": 3.07, "dft_eV": 3.04, "difference_as_percent_of_the_gap": -0.7}}, "formation_energy_from_the_elements_in_mid_gap": {"VASP_eV": 1.23, "dft_eV": 1.23, "difference_as_percent": 0.2}, "search_by_charge": {"+1": "It found no state more than 0.05 eV lower.", "−1": "It found no state more than 0.05 eV lower."}}, "g0w0": {"method": "Our DFT code ran G₀W₀ from r²SCAN, without spin–orbit coupling, on the host's own cell, with a k-mesh of 4×4×4, and on the defect's closed shells, with the supercell's 120 sites and one k-point. A closed shell's quasiparticle gives the level with the atoms held, and our own code corrects that for the cell's size, taking its charge as a point. VASP's energy of the relaxation that follows is added where an electron leaves, and subtracted where one arrives. A level that takes several electrons at once is the mean of its steps. These levels weren't converged in the cell's size or checked against measurements, and a d or f level can depend strongly on the functional from which G₀W₀ starts.", "host's_gap_eV": 4.06, "levels": {"(+1/−1)": {"r²SCAN's_level_as_percent_of_HSE06's_gap": 81, "G₀W₀'s_level_above_its_valence_band_eV": 3.11, "as_percent_of_its_gap": 77, "steps": [{"from_charge": 1, "to_charge": 0, "G₀W₀'s_level_with_the_atoms_held_eV": 3.63, "r²SCAN's_relaxation_energy_eV": 0.28, "change_in_a_larger_supercell_eV": -0.01}, {"from_charge": -1, "to_charge": 0, "G₀W₀'s_level_with_the_atoms_held_eV": 2.17, "r²SCAN's_relaxation_energy_eV": 0.76, "change_in_a_larger_supercell_eV": -0.04}]}}}}, "HSE06": {"method": {"name": "HSE06 supercell at one k-point, with the atoms relaxed from where r²SCAN left them after a search in PBEsol, and corrected for its size, with r²SCAN's changes of energy in a larger supercell of 315 atoms", "program": "Our DFT code, after the semilocal runs in VASP 6.6.1, with our own scripts for the search, the relaxations and the size correction", "known_error": "As it's run here, 19 levels of single donors were 0.10 eV from measured ones on average, or 32% of their mean depth. It gave no value for 1 more, which may be the harder ones. The tests of the method as it's run here weren't blind: the calculation, and our rules for which values count, were refined after results on those cases had been seen, though nothing was fitted to them. With an earlier build of VASP, no larger supercell and the atoms held, a blind test missed our pass mark on 20 donors, whose depths were 0.13 eV from measured ones on average (59% of the mean depth)."}, "values": {"host_band_gap_eV": 3.81, "stable_charges": [1, -1], "transition_levels": [{"charges": "+1/-1", "above_valence_band_eV": 2.99, "below_conduction_band_eV": 0.82}]}}, "DD-RSH-CAM": {"method": {"name": "DD-RSH-CAM supercell at one k-point, with the atoms relaxed from where r²SCAN left them after a search in PBEsol, and corrected for its size, with r²SCAN's changes of energy in a larger supercell of 315 atoms", "program": "Our DFT code, after the semilocal runs in VASP 6.6.1, with our own scripts for the search, the relaxations and the size correction", "known_error": "As it's run here, 20 levels of single donors were 0.15 eV from measured ones on average, or 50% of their mean depth, and mostly too deep. The tests of the method as it's run here weren't blind: the calculation, and our rules for which values count, were refined after results on those cases had been seen, though nothing was fitted to them. With an earlier build of VASP, no larger supercell and the atoms held, a blind test missed our pass mark on 17 donors, whose depths were 0.19 eV from measured ones on average (79% of the mean depth)."}, "values": {"host_band_gap_eV": 4.02, "stable_charges": [1, -1, -3], "transition_levels": [{"charges": "+1/-1", "above_valence_band_eV": 3.09, "below_conduction_band_eV": 0.93}, {"charges": "-1/-3", "above_valence_band_eV": 4.0, "below_conduction_band_eV": 0.02}]}}}, "agreement": "The functionals r²SCAN, HSE06 and DD-RSH-CAM agree that this defect can turn positive (a donor level) or negative (an acceptor level), but not on its charges: in r²SCAN and HSE06 it is stable at a charge of +1 and −1; in DD-RSH-CAM at +1, −1 and −3. A level counts here however deep it is, and needn't dope the crystal. The one level that can be compared is (+1/−1): r²SCAN, HSE06 and DD-RSH-CAM put it 81%, 78% and 77% of the way up their gaps, and differ by 4% of the gap. These results aren't independent: the hybrids start from r²SCAN's structures and spins, or from each other's, and try no other charge, and r²SCAN takes HSE06's band edges.", "formation_energy_from_the_elements_in_mid_gap": {"about": "The guest comes from its element at 0 K, and any atom that it replaces returns to its own, so no compound limits their chemical potentials. The Fermi level is in the middle of HSE06's gap, and each method has its own lowest charge there. The elements have r²SCAN's structures and magnetic orders in each method, but for weak moments and moves worth under 0.05 eV, and any change that r²SCAN found in a larger supercell is added in each. Unless it's noted otherwise, the r²SCAN and rev-vdW-DF2 values are VASP's, shifted by our DFT code's difference from it on single points in r²SCAN. The HSE06 value comes from the same code and supercells as its levels, with no dispersion forces. The rev-vdW-DF2 value comes from single points in VASP on r²SCAN's structures and spins, at each charge within 0.5 eV of the lowest in r²SCAN. HSE06's and rev-vdW-DF2's formation energies haven't been checked against measurements.", "r²SCAN": {"program": "VASP, shifted towards our DFT code", "charge": 1, "energy_eV": 1.23}, "HSE06": {"program": "our DFT code", "charge": 1, "energy_eV": 1.23, "by_charge_with_fermi_level_at_valence_band_top_eV": {"+1": -0.68, "−1": 5.3}}, "rev-vdW-DF2": {"program": "VASP, shifted towards our DFT code", "charge": 1, "energy_eV": 1.46}, "agreement": {"on_the_sign": "they agree", "spread_eV": 0.23, "spread_as_percent_of_the_mean_size": 18}}, "explaining_quantities": {"about": "These are for the first supercell, and the charges that came out stable, except those whose energy is only an estimate. Each functional relaxes from the last one's structure, and stops once it's predicted to gain under 8 meV more (16 in r²SCAN, after its first step), so distances may be a few hundredths of an Å off its own minimum, or still the last one's. One k-point can split bonds that should be equal, by as much as 6% for a soft centre in a narrow gap, and so a splitting of that size doesn't show a real distortion. A guest's move off its site may be false too. Orbitals are Kohn–Sham ones at the supercell's one k-point, which misses the band edges, and count from that functional's own valence-band top with no correction for the cell's charge, so they aren't transition levels. The nearest atoms needn't all be bonded.", "host_band_edges_on_r²SCAN's_structure_with_the_mean_potentials_aligned": {"r²SCAN": {"valence_band_top_eV": 0.0, "conduction_band_bottom_eV": 3.24}, "HSE06": {"valence_band_top_eV": -0.43, "conduction_band_bottom_eV": 3.37}}, "host_static_permittivity_in_r²SCAN_principal_values": [7.3, 8.0, 8.2], "r²SCAN": {"moments_and_shares": "within VASP's atomic spheres", "nearest_atoms_of_the_replaced_atom_Å": {"B": [1.66, 1.73, 1.76, 1.76, 1.76, 1.77]}, "by_charge": {"+1": {"nearest_atoms_Å": {"B": [1.81, 1.92, 1.92, 1.94, 1.95, 1.95]}, "guest_off_its_site_Å": 0.11, "largest_move_of_a_host_atom_Å": 0.26, "the_cell's_moment_μB": 0, "highest_filled_orbital": {"eV": -0.45, "percent_on_the_guest": 0}, "lowest_empty_orbital": {"eV": 3.28, "percent_on_the_guest": 3}}, "-1": {"nearest_atoms_Å": {"B": [1.79, 1.89, 1.93, 1.95, 1.97, 2.15]}, "guest_off_its_site_Å": 0.51, "largest_move_of_a_host_atom_Å": 0.52, "the_cell's_moment_μB": 0, "highest_filled_orbital": {"eV": 1.69, "percent_on_the_guest": 8}, "lowest_empty_orbital": {"eV": 3.23, "percent_on_the_guest": 6}}}}, "HSE06": {"moments_and_shares": "Hirshfeld's and Voronoi's, in our DFT code", "nearest_atoms_of_the_replaced_atom_Å": {"B": [1.66, 1.73, 1.76, 1.76, 1.76, 1.76]}, "by_charge": {"+1": {"nearest_atoms_Å": {"B": [1.82, 1.93, 1.93, 1.94, 1.96, 1.96]}, "guest_off_its_site_Å": 0.13, "largest_move_of_a_host_atom_Å": 0.28, "the_cell's_moment_μB": 0, "highest_filled_orbital": {"eV": -0.5, "percent_on_the_guest": 0}, "lowest_empty_orbital": {"eV": 3.87, "percent_on_the_guest": 4}}, "-1": {"nearest_atoms_Å": {"B": [1.8, 1.9, 1.93, 1.96, 1.98, 2.17]}, "guest_off_its_site_Å": 0.52, "largest_move_of_a_host_atom_Å": 0.52, "the_cell's_moment_μB": 0, "highest_filled_orbital": {"eV": 1.68, "percent_on_the_guest": 13}, "lowest_empty_orbital": {"eV": 3.84, "percent_on_the_guest": 7}}}}, "DD-RSH-CAM": {"moments_and_shares": "Hirshfeld's and Voronoi's, in our DFT code", "nearest_atoms_of_the_replaced_atom_Å": {"B": [1.66, 1.73, 1.76, 1.76, 1.76, 1.76]}, "by_charge": {"+1": {"nearest_atoms_Å": {"B": [1.82, 1.93, 1.93, 1.94, 1.96, 1.96]}, "guest_off_its_site_Å": 0.12, "largest_move_of_a_host_atom_Å": 0.28, "the_cell's_moment_μB": 0, "highest_filled_orbital": {"eV": -0.51, "percent_on_the_guest": 0}, "lowest_empty_orbital": {"eV": 4.08, "percent_on_the_guest": 4}}, "-1": {"nearest_atoms_Å": {"B": [1.8, 1.9, 1.93, 1.96, 1.98, 2.17]}, "guest_off_its_site_Å": 0.52, "largest_move_of_a_host_atom_Å": 0.52, "the_cell's_moment_μB": 0, "highest_filled_orbital": {"eV": 1.67, "percent_on_the_guest": 13}, "lowest_empty_orbital": {"eV": 4.04, "percent_on_the_guest": 7}}, "-3": {"nearest_atoms_Å": {"B": [1.86, 1.91, 1.91, 1.92, 2.16, 2.18]}, "guest_off_its_site_Å": 0.68, "largest_move_of_a_host_atom_Å": 0.62, "the_cell's_moment_μB": 0, "highest_filled_orbital": {"eV": 1.92, "percent_on_the_guest": 7}, "lowest_empty_orbital": {"eV": 4.17, "percent_on_the_guest": 0}}}}}, "structure": {"host": {"relaxed_in": "r²SCAN", "relaxed_by": "our DFT code", "cell": {"a": 8.752, "b": 5.594, "c": 5.045, "beta": 118.81}, "sites": [["B", "2a", 0, 0, 0], ["B", "2a", 0.1853, 0, 0.6569], ["B", "2a", 0.3835, 0, 0.6313], ["B", "2a", 0.694, 0, 0.8085], ["B", "4b", 0.0249, 0.1624, 0.324], ["B", "4b", 0.1327, 0.2567, 0.1186], ["B", "4b", 0.251, 0.2543, 0.5142], ["B", "4b", 0.3567, 0.1609, 0.3041], ["C", "2a", 0.1965, 0, 0.9944], ["C", "2a", 0.5729, 0, 0.9234], ["C", "2a", 0.8176, 0, 0.701]], "starting_structure": "a calculated one from the Alexandria database"}, "defect_in_r²SCAN": {"supercell_vectors_Å": [[-4.862, 0.0, 8.841], [-8.752, -5.594, 0.0], [8.752, -5.594, 0.0]], "the_16_nearest_atoms_from_the_guest_by_charge_Å": {"+1": [["B", 0.75, 0.0, -1.65], ["B", 0.58, 0.96, 1.56], ["B", 0.58, -0.96, 1.56], ["B", -1.93, 0.0, 0.13], ["B", -1.02, -1.52, 0.67], ["B", -1.02, 1.52, 0.67], ["B", 0.0, 0.0, 2.93], ["B", -0.89, -1.44, 2.4], ["B", -0.89, 1.44, 2.4], ["B", 0.34, 2.83, -0.76], ["B", 0.34, -2.83, -0.76], ["B", 2.49, 0.0, -1.6], ["C", -2.72, 0.0, -1.23], ["C", -1.0, 2.83, -0.23], ["C", -1.0, -2.83, -0.23], ["B", -2.42, 0.91, 1.56]], "-1": [["B", 0.72, -0.53, -1.55], ["B", 0.48, 0.53, 1.74], ["B", 0.23, 1.85, -0.52], ["B", -1.89, -0.4, 0.26], ["B", -1.27, 1.18, 0.92], ["B", 0.48, -1.36, 1.6], ["B", -1.02, -1.9, 0.81], ["C", -1.1, 2.41, -0.04], ["B", 1.59, 0.99, -2.03], ["B", 0.05, 0.45, -2.85], ["B", 2.44, -0.46, -1.49], ["B", -1.0, 1.0, 2.58], ["B", 1.92, 1.48, 1.72], ["C", 1.56, 2.31, -1.12], ["C", -2.77, -0.44, -1.08], ["B", -0.05, -0.45, 3.04]]}}}, "notes": {"on all the methods": ["Charges from +1 to −3 were calculated, in a supercell of 120 atoms whose images lie 10.1 Å apart. There, at one mean-value k-point, away from Γ, VASP relaxed 112 defect structures with PBEsol, and then, with r²SCAN, the best at each charge that the defect held. A relaxation stops, often at its first step in the second functional, once it is predicted to gain under 4 meV more in the first or 8 meV in the second (16 after its first step), and that gain is counted. One that runs out of steps may have up to 50 meV left. The size correction (after Kumagai and Oba) uses a static permittivity of 7.3 to 8.2 by axis. Of the structures in PBEsol, 52 began from random distortions on the reported site, at charges of +1, 0, −1, −2 and −3, and one of these came to no usable end. Where PBEsol left other forms near the best there, the lowest few were relaxed in r²SCAN too. Last, six in PBEsol began from the best structure of a nearby charge. That stage found no clearly lower state that is counted. Each of three sites of C had its own search through the charges. The numbers here are for the site C1, on which the defect costs least in r²SCAN, to within 0.05 eV, at a charge of −1.", "The levels on the other sites are only for information, and are from r²SCAN's energies in the first supercell, counted from HSE06's valence-band top. On C2 it costs 1.45 eV more in mid-gap, and has (+1/0) at 2.78 eV; (0/−1) at 3.42 eV. On C3 it costs 1.77 eV more in mid-gap, and has (+1/0) at 2.63 eV; (0/−1) at 3.48 eV.", "Only the nearest neighbours are listed, so longer bonds may be left out.", "An element's sites are numbered in the order in which the structure lists them.", "Every value leaves out spin–orbit coupling, which in r²SCAN hardly changes the host's gap.", "The host was relaxed with its symmetry kept. On a coarser k-mesh that both codes took, VASP's gap with the supercell's PAW files differs from our DFT code's in HSE06 by −0.003 eV (−0.1%), and in DD-RSH-CAM by −0.001 eV (+0.0%).", "DD-RSH-CAM's share of exact exchange comes from the electronic permittivity in r²SCAN, and wasn't made self-consistent. Fitted to the screening in the random-phase approximation on r²SCAN's bands, its inverse range is 1.51 Å⁻¹.", "The search can still miss a lower structure. In 91 settled defects of a random sample, twelve further random starting structures at each charge that they held lowered the least energy at some Fermi level by over 0.1 eV in 11, in r²SCAN's first supercell. The median of those falls was 0.4 eV (17% of the gap), and the largest 1.9 eV. Counting unstable charges too, 27 of 424 states fell by over 0.1 eV. This record's values include no such further random structures.", "To scale any error here, 0.1 eV is 2.6% of this crystal's gap in HSE06. The tests and other runs of ours that the methods' notes cite mostly used earlier builds of the programs."], "on r²SCAN": ["Aligned by the mean electrostatic potential, HSE06's valence-band top lies 0.43 eV below r²SCAN's, and its conduction-band bottom 0.13 eV above r²SCAN's, whose gap is 3.24 eV with the supercell's settings. Unless it is said below, a deep level stays put while those edges move, so its depth changes by that edge's shift.", "With r²SCAN, VASP also relaxed the states that are stable or nearly so in a larger supercell, of 315 atoms whose images lie 13.3 Å apart, and corrected them likewise. That changed their energies by −0.06 eV at +1, −0.08 eV at 0 and −0.12 eV at −1. The results include those changes, while the structures and the relaxation that follows a capture are the first cell's. Any other charge takes the change of the nearest one that was repeated. Counting from the valence-band top, the first cell alone gave (+1/−1) at 3.09 eV.", "The level (+1/−1) takes more than one electron at once (negative U), and there the charge 0 lies 0.16 eV higher.", "At a charge of +1, it has 6 B at 1.81 to 1.95 Å, where C had 6 B at 1.66 to 1.76 Å. At a charge of −1, it has 6 B at 1.79 to 2.15 Å, where C had 6 B at 1.66 to 1.76 Å (of which 1 B is now 2.30 Å away), and lies 0.5 Å off the site.", "At a charge of −3 it or the atoms near it can rearrange, but the best such structure that was found misses being stable by 0.35 eV where it comes nearest: it has 6 B at 1.85 to 2.18 Å, where C had 6 B at 1.66 to 1.76 Å (of which 1 B is now 2.45 Å away), and lies 0.7 Å off the site.", "At a charge of −1 the defect can capture a hole from the valence-band top, which frees 2.90 eV. The atoms then move, by 1.9 amu^½ Å in mass-weighted distance, and give 0.76 eV to phonons, so the emission peaks at 2.14 eV. Of that relaxation, 0.04 eV is the correction for the cell's size, mostly for the ions' polarisation beyond it. The motion and its forces are only those within the cell. By the forces that set off that motion, the phonons' mean energy is 68 meV, and so the Huang–Rhys factor is 11. That makes the band 0.53 eV wide at half its height in the cold, and 0.57 eV at 300 K. The two states' parabolas cross 1.5 eV up, which is the classical barrier to capture without light. Any error in HSE06's gap passes into these energies. This capture is at the level (0/−1), 2.90 eV above the valence-band top and 0.90 eV below the conduction-band bottom. That isn't among the levels above, since the state at a charge of 0 misses being stable by 0.16 eV where it comes nearest. In that state, with one unpaired electron and 33% of the atoms' spin on one B, it has 6 B at 1.81 to 2.06 Å, where C had 6 B at 1.66 to 1.76 Å. Stiff modes rule the phonons' mean energy, so the Huang–Rhys factor is a lower bound. In our tests of an earlier version of this method in GaN, emission peaks were 0.15 to 0.9 eV too low, or 4 to 26% of its gap.", "The size correction reaches 1.6 eV in the first supercell, so the energy at a charge of −3 is less sure. HSE06 often makes so wide a gap too narrow, by a few tenths of an eV or, in the widest, by over 2 eV, so levels may lie further from one edge or both than is given, and one just inside the true gap may be missed. The edges' error also passes into the formation energies of charged states, and of those with a shallow or localised carrier.", "The chemical potentials rest on energies at 0 K in r²SCAN, by our DFT code, of the elements, the host and any competing phases, each relaxed within its symmetry and searched for lower magnetic states in small cells. Those phases were picked from lists of known and predicted crystals by earlier calculations and learned potentials' estimates, so one may have been missed. Unmeasured cells that seem to be only the host with a little of the guest weren't counted."], "on HSE06": ["Our DFT code then relaxed the perfect cell and five of the defect's structures in HSE06, on the same lattice. The perfect cell's atoms hardly moved. The valence-band top and the gap of 3.81 eV are HSE06's by our DFT code for the crystal's own cell, whose atoms were relaxed likewise, but on a k-mesh and with its symmetry kept. That widened the gap by 0.01 eV.", "At each structure's end our DFT code searched for a lower electronic state, with the net spin free. The atoms were held in that search, so it can miss a state that is lower only once they have moved. For the states that count it found none more than 0.03 eV lower.", "With r²SCAN, VASP also relaxed the states that are stable or nearly so in a larger supercell, of 315 atoms whose images lie 13.3 Å apart, and corrected them likewise. That changed their energies by −0.06 eV at +1, −0.08 eV at 0 and −0.12 eV at −1. HSE06 wasn't run in that cell, and its energies at those charges are given the same changes. Any other charge takes the change of the nearest one that was repeated.", "As the Fermi level rises through the gap, the defect's charge goes from +1 to −1. (+1/−1) lies 2.99 eV above the valence-band top and 0.82 eV below the conduction-band bottom. It takes more than one electron at once (negative U), and there the charge 0 lies 0.24 eV higher.", "Counting from the valence-band top, the study from r²SCAN's energies, in HSE06's gap of 3.80 eV on r²SCAN's structure, has (+1/−1) at 3.07 eV.", "At a charge of +1, it has 6 B at 1.82 to 1.96 Å, where C had 6 B at 1.66 to 1.76 Å. At a charge of −1, it has 6 B at 1.80 to 2.17 Å, where C had 6 B at 1.66 to 1.76 Å (of which 1 B is now 2.31 Å away), and lies 0.5 Å off the site.", "At a charge of −3 it can rearrange, but the best such structure that was found misses being stable by 0.20 eV where it comes nearest: it has 6 B at 1.86 to 2.19 Å, where C had 6 B at 1.66 to 1.76 Å (of which 1 B is now 2.45 Å away), and lies 0.7 Å off the site.", "The defect's own relaxation in HSE06 gained 0.01 eV at +1, 0.02 eV at 0, 0.02 eV at −1, 0.02 eV at −2 and 0.02 eV at −3.", "The following capture's numbers are only for information, and aren't settled, since one of its two states isn't counted as stable. At a charge of −1 the defect can capture a hole from the valence-band top, which frees 2.75 eV. The atoms then move, by 1.8 amu^½ Å in mass-weighted distance, and give 0.78 eV to phonons, so the emission peaks at 1.97 eV. Of that relaxation, 0.04 eV is the correction for the cell's size, mostly for the ions' polarisation beyond it. The motion and its forces are only those within the cell. By the forces that set off that motion, the phonons' mean energy is 69 meV, and so the Huang–Rhys factor is 11. That makes the band 0.55 eV wide at half its height in the cold, and 0.59 eV at 300 K. The two states' parabolas cross 1.2 eV up, which is the classical barrier to capture without light. Any error in HSE06's gap passes into these energies. This capture is at the level (0/−1), 2.75 eV above the valence-band top and 1.06 eV below the conduction-band bottom. That isn't among the levels above, since the state at a charge of 0 misses being stable by 0.24 eV where it comes nearest. In that state, with one unpaired electron and 38% of the atoms' spin on one B and one P, it has 6 B at 1.81 to 2.07 Å, where C had 6 B at 1.66 to 1.76 Å.", "HSE06 often makes so wide a gap too narrow, by a few tenths of an eV or, in the widest, by over 2 eV, so levels may lie further from one edge or both than is given, and one just inside the true gap may be missed."], "on DD-RSH-CAM": ["Our DFT code then relaxed the perfect cell and five of the defect's structures in DD-RSH-CAM, on the same lattice. The perfect cell's atoms hardly moved. The valence-band top and the gap of 4.02 eV are DD-RSH-CAM's by our DFT code for the crystal's own cell, whose atoms were relaxed likewise, but on a k-mesh and with its symmetry kept. That narrowed the gap by 0.01 eV. DD-RSH-CAM's share of exact exchange falls from 100% at short range to 15% at long range, which is the inverse of the crystal's electronic permittivity, and is half way between at 0.3 Å.", "At each structure's end our DFT code searched for a lower electronic state, with the net spin free. The atoms were held in that search, so it can miss a state that is lower only once they have moved. For the states that count it found none more than 0.03 eV lower.", "With r²SCAN, VASP also relaxed the states that are stable or nearly so in a larger supercell, of 315 atoms whose images lie 13.3 Å apart, and corrected them likewise. That changed their energies by −0.06 eV at +1, −0.08 eV at 0 and −0.12 eV at −1. DD-RSH-CAM wasn't run in that cell, and its energies at those charges are given the same changes. Any other charge takes the change of the nearest one that was repeated.", "As the Fermi level rises through the gap, the defect's charge goes from +1 to −1, then −3. (+1/−1) lies 3.09 eV above the valence-band top and 0.93 eV below the conduction-band bottom. It takes more than one electron at once (negative U), and there the charge 0 lies 0.24 eV higher. (−1/−3) lies 4.00 eV above the valence-band top and 0.02 eV below the conduction-band bottom. It takes more than one electron at once (negative U), and there the charge −2 lies 0.23 eV higher.", "Counting from the valence-band top, the study from r²SCAN's energies, in HSE06's gap of 3.8 eV, has (+1/−1) at 3.07 eV. That puts (+1/−1) 0.73 eV below HSE06's conduction-band bottom.", "At a charge of +1, it has 6 B at 1.82 to 1.96 Å, where C had 6 B at 1.66 to 1.76 Å. At a charge of −1, it has 6 B at 1.80 to 2.17 Å, where C had 6 B at 1.66 to 1.76 Å (of which 1 B is now 2.31 Å away), and lies 0.5 Å off the site. At a charge of −3, it has 6 B at 1.86 to 2.18 Å, where C had 6 B at 1.66 to 1.76 Å (of which 1 B is now 2.45 Å away), and lies 0.7 Å off the site.", "The defect's own relaxation in DD-RSH-CAM gained 0.01 eV at +1, 0.02 eV at 0, 0.02 eV at −1, 0.02 eV at −2 and 0.02 eV at −3.", "The following capture's numbers are only for information, and aren't settled, since one of its two states isn't counted as stable. At a charge of −1 the defect can capture a hole from the valence-band top, which frees 2.85 eV. The atoms then move, by 1.8 amu^½ Å in mass-weighted distance, and give 0.77 eV to phonons, so the emission peaks at 2.08 eV. Of that relaxation, 0.04 eV is the correction for the cell's size, mostly for the ions' polarisation beyond it. The motion and its forces are only those within the cell. By the forces that set off that motion, the phonons' mean energy is 69 meV, and so the Huang–Rhys factor is 11. That makes the band 0.55 eV wide at half its height in the cold, and 0.58 eV at 300 K. The two states' parabolas cross 1.4 eV up, which is the classical barrier to capture without light. Any error in DD-RSH-CAM's gap passes into these energies. This capture is at the level (0/−1), 2.85 eV above the valence-band top and 1.17 eV below the conduction-band bottom. That isn't among the levels above, since the state at a charge of 0 misses being stable by 0.24 eV where it comes nearest. In that state, with one unpaired electron and 38% of the atoms' spin on one B and one P, it has 6 B at 1.81 to 2.07 Å, where C had 6 B at 1.66 to 1.76 Å.", "That near the conduction-band bottom, and at so high a charge, (−1/−3) may not lie in the gap at all, given the error of the correction for the cell's size."]}, "run_times": ["HSE06 single point, with a search for lower states, in our DFT code (120 atoms): 161 s on 8 vCPUs (AMD EPYC).", "HSE06 relaxation, with a search for lower states, in our DFT code (120 atoms): 82 s on 8 vCPUs (AMD EPYC).", "HSE06 band edges of the host in our DFT code (15 atoms): 17 s on 16 vCPUs (AMD EPYC).", "HSE06 relaxation of the host's own cell in our DFT code (15 atoms): 28 s on 8 vCPUs (AMD EPYC).", "HSE06 band edges of the host in our DFT code (15 atoms): 174 s on 8 vCPUs (Intel Xeon).", "HSE06 relaxation, with a search for lower states, in our DFT code, 5 runs (120 atoms): 12 to 25 s each on one H200.", "DD-RSH-CAM single point, with a search for lower states, in our DFT code (120 atoms): 174 s on 8 vCPUs (AMD EPYC).", "DD-RSH-CAM relaxation, with a search for lower states, in our DFT code (120 atoms): 95 s on 8 vCPUs (AMD EPYC).", "DD-RSH-CAM band edges of the host in our DFT code (15 atoms): 22 s on 16 vCPUs (AMD EPYC).", "DD-RSH-CAM relaxation of the host's own cell in our DFT code (15 atoms): 44 s on 8 vCPUs (AMD EPYC).", "DD-RSH-CAM band edges of the host in our DFT code (15 atoms): 63 s on 8 vCPUs (AMD EPYC).", "DD-RSH-CAM relaxation, with a search for lower states, in our DFT code, 5 runs (120 atoms): 17 to 32 s each on one H200.", "HSE06 single point, with a search for lower states, in our DFT code (120 atoms): 15 s on one H200.", "DD-RSH-CAM single point, with a search for lower states, in our DFT code (120 atoms): 15 s on one H200.", "HSE06 single point of a reference in our DFT code, 2 runs (4 atoms): 16 s each on 8 vCPUs (AMD EPYC).", "r²SCAN single point, with a search for lower states, in our DFT code, 3 runs (120 atoms): 45 to 78 s each on 8 vCPUs (AMD EPYC, Intel Xeon).", "r²SCAN single point of a reference in our DFT code, 2 runs (4 atoms): 3 to 4 s each on 8 vCPUs (AMD EPYC).", "G₀W₀ of the host in our DFT code (15 atoms): 17 s on 16 vCPUs (AMD EPYC).", "G₀W₀ of a doped supercell in our DFT code, 2 runs (120 atoms): 28 to 33 s each on 16 vCPUs (AMD EPYC)."]}